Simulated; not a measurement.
{"material": "amorphous SiO₂/largely crystalline HfO₂ with an oxide layer of Ho, at 3.6×10¹⁴ cations/cm²", "family": "thinner and thicker dipole layers between amorphous silica and largely crystalline hafnia", "design": {"dopant": "Ho", "codopant": null, "share": 50, "cations": 4}, "added_cations_1e14_per_cm2": {"Ho": 3.63}, "method": "Learned potentials made this structure. NEP89 quenched the two films, and PET-MAD relaxed them, and then, with every mass set to 25 u, melted the middle of the stack at 5000 K, held it at 3200 K for 4.5 ps, cooled it to 1400 K in 9 ps and then to 100 K, and relaxed it. r²SCAN in our DFT code at 500 eV (PAW, Γ point, dipole correction) then relaxed it for up to 12 steps, towards 0.12 eV/Å. Atoms tagged 0 stayed where the potentials put them, and those tagged 2 moved as one body. The undoped stacks' and crystalline oxides' values were calculated beforehand in our DFT code, with the same PAW files. A threshold shift is the vacuum step of a blank, which is the same stack with a layer of HfO₂, less this stack's. The learned potential is poor for open 4f shells, so it melted Y in place of Ho, and only the DFT relaxation tells the two apart. There Ho is trivalent, with its 4f electrons held in the core, so their levels are left out of the gap. The blank's layer has as many cations as this one. What HSE06 adds to the blank is taken from a blank with eight. No cell was tested for whether bonds still join the silica to the hafnia.", "check_against_measurements": "At this dose the method failed its check. With La, Al and Y, mean shifts from the blank were 0.165 V off, where predicting no shift gives 0.166, though the three came out in the measured order. From the stack with no layer, which wasn't the check's zero, they were 0.05 V off. The measured values were interpolated or scaled from other doses, and the other elements and quantities are unchecked at this one. No measured shift was compared for Ho.", "limits": "There is no silicon channel, gate metal or fixed charge, and the layer was put at the interface by hand. The potentials have no explicit long-range electrostatics. PET-MAD's energies favour large dipoles more than r²SCAN's do, so it probably exaggerates differences between layers. The slab's free faces can set its gap. The melt's height is fixed by an assumed volume for each oxide, which the added thickness mostly repeats.", "note": "This is one small glass. Its step scatters from glass to glass by 0.6 to 1.2 V, depending on the layer, so only the mean of many is a prediction. A state's shares are as our DFT code divides it among the atoms, and another division would give other shares.", "caution": "Some of these results are doubtful; see the notes after them.", "zero_of_the_shifts": "The blank only adds HfO₂ to HfO₂, which should shift nothing, yet its vacuum step lies 0.21 ± 0.05 V from that of the stack with no layer, for an unknown cause. So the zero of these shifts is unsure by about that much, and those from the blank were mostly more negative than the measured ones. This layer's mean shift is negative from the blank and positive from the stack with no layer, so the calculation doesn't show which way it moves a threshold.", "threshold_shift_of_all_cells_V": {"mean": -0.063, "standard_error": 0.062, "cells": 128, "mean_from_the_stack_with_no_layer": 0.15}, "r2SCAN": {"vacuum_step_hafnia_less_silica_eV": -0.603, "slab_gap_eV": 3.807, "highest_filled_state_shares": {"O": 0.95, "Si": 0.0, "Hf": 0.03, "Ho": 0.01}, "lowest_empty_state_shares": {"O": 0.46, "Si": 0.0, "Hf": 0.54, "Ho": 0.0}, "threshold_shift_V": -0.928, "largest_force_left_eV_per_angstrom": 0.636, "dopants": {"Ho": {"effective_coordination_number": 5.35, "oxygen_bond_angstrom": 2.264, "share_of_its_oxygens_on_Si": 0.18, "share_of_its_oxygens_on_Hf": 0.82}}, "Si_O_Si_bridges": 40, "oxygens_on_one_Si": 15, "O_O_bonds": 0}, "structure_from_the_learned_potentials": {"cell_angstrom": [10.5, 10.5, 28.0], "elements": "O O O O O O Si O Si Si Si O O O O O Si Si Si O O O O O O Si Si Si O O O Si O O O O Si O O O O Si O O O O Si Si O O Si Si O O Si O O O O O Si Si Si Si O O O Si O O O Si O O Hf O O Hf Hf Hf O O O Hf O O O O Hf O O O Hf O O Hf O O O O Hf O Hf O O Hf O O O O O O Hf Hf Hf O Hf Hf O O O Hf Hf O Hf O O O Hf O Hf O O O O O O O O Hf Hf O O Hf Ho O Ho Ho O O O O O Ho", "tags": "0100011001001011101011011001110111101000011011110111000011000001101010102222111211211221221221212221112212222111221111111222111212112121212222111111111111", "positions_angstrom": [[2.609, 7.785, 8.291], [9.155, 0.45, 13.468], [5.663, 5.964, 8.508], [4.306, 8.141, 6.342], [8.296, 1.01, 6.179], [5.427, 0.333, 10.675], [6.279, 6.517, 12.369], [8.242, 5.737, 7.502], [5.286, 4.387, 8.441], [9.626, 9.872, 12.396], [10.488, 8.053, 6.456], [6.395, 3.799, 7.432], [0.813, 3.975, 13.24], [2.153, 3.563, 5.722], [5.237, 3.644, 9.878], [1.452, 9.86, 9.195], [3.533, 6.957, 13.899], [8.825, 5.439, 6.016], [1.289, 8.258, 9.072], [3.838, 4.085, 7.779], [3.916, 1.626, 9.08], [4.803, 6.542, 13.008], [0.274, 1.742, 6.012], [8.915, 3.701, 12.415], [8.22, 1.915, 10.171], [6.728, 1.001, 6.509], [0.624, 3.317, 6.256], [2.703, 1.303, 15.229], [7.944, 7.127, 9.647], [10.128, 0.151, 10.881], [6.477, 1.127, 8.137], [5.211, 0.568, 9.103], [2.363, 7.348, 12.813], [7.93, 9.753, 9.656], [2.506, 3.965, 9.742], [6.797, 8.0, 7.526], [0.991, 3.505, 9.404], [1.538, 8.068, 5.938], [9.853, 0.628, 8.207], [2.889, 5.972, 6.267], [6.051, 10.086, 6.085], [0.926, 7.495, 12.138], [1.037, 1.924, 9.772], [4.785, 4.361, 5.362], [2.418, 0.27, 11.462], [10.408, 6.204, 12.362], [10.32, 4.545, 12.1], [1.306, 0.45, 10.365], [9.567, 6.902, 5.718], [0.064, 4.295, 10.482], [8.903, 0.577, 9.601], [7.624, 8.416, 10.602], [9.976, 4.324, 5.687], [4.895, 9.647, 8.407], [7.15, 6.618, 8.32], [6.222, 2.207, 5.525], [3.53, 0.538, 14.042], [1.069, 7.628, 10.529], [7.487, 4.775, 5.253], [0.604, 3.731, 7.811], [3.409, 4.463, 6.245], [5.507, 8.925, 7.088], [6.265, 3.812, 5.811], [3.711, 2.938, 10.064], [1.209, 1.823, 14.971], [0.049, 7.833, 8.108], [6.289, 7.851, 11.355], [2.859, 7.511, 6.707], [8.533, 8.808, 11.884], [9.984, 9.557, 6.107], [6.589, 5.104, 11.614], [9.77, 0.587, 6.6], [8.911, 3.587, 20.733], [1.918, 8.838, 20.74], [7.162, 10.252, 21.218], [3.662, 1.192, 22.747], [0.227, 7.022, 15.302], [4.262, 0.962, 12.242], [1.089, 7.612, 19.077], [5.413, 2.339, 22.321], [0.356, 8.894, 12.784], [7.095, 5.332, 19.131], [3.667, 8.883, 22.698], [1.98, 0.695, 18.452], [6.153, 2.511, 17.739], [1.914, 6.116, 20.93], [7.164, 6.442, 22.742], [6.028, 2.126, 12.585], [7.163, 5.002, 21.217], [1.914, 3.588, 20.736], [0.492, 9.857, 18.981], [5.416, 3.585, 20.734], [3.663, 10.251, 21.221], [3.684, 10.185, 19.039], [8.913, 8.836, 20.736], [5.341, 5.718, 18.183], [0.165, 6.442, 22.744], [5.412, 0.864, 20.932], [7.164, 1.193, 22.743], [5.429, 10.344, 16.816], [1.068, 5.198, 15.021], [2.953, 5.708, 14.698], [8.912, 2.339, 22.318], [3.665, 3.634, 22.692], [3.87, 8.165, 14.96], [1.916, 7.587, 22.322], [1.914, 0.866, 20.932], [0.163, 1.194, 22.745], [3.665, 6.44, 22.743], [1.487, 4.385, 16.729], [0.437, 5.388, 19.121], [9.92, 7.533, 18.092], [0.163, 10.253, 21.221], [3.664, 5.002, 21.216], [8.666, 6.597, 15.014], [3.584, 2.654, 11.62], [1.961, 3.819, 18.516], [3.927, 8.88, 16.784], [7.143, 0.356, 19.122], [0.655, 2.19, 18.624], [3.588, 5.082, 19.026], [5.414, 7.588, 22.318], [1.914, 2.339, 22.32], [0.163, 8.884, 22.696], [5.686, 3.044, 15.937], [5.406, 4.893, 16.438], [7.326, 2.194, 15.128], [8.913, 0.863, 20.93], [5.354, 0.928, 18.577], [5.412, 8.836, 20.733], [7.164, 3.194, 11.484], [8.581, 8.644, 15.402], [5.414, 6.114, 20.928], [9.522, 4.712, 14.992], [7.161, 8.885, 22.693], [2.452, 0.146, 16.505], [7.164, 3.636, 22.694], [8.98, 3.718, 17.662], [0.16, 3.635, 22.691], [0.163, 5.003, 21.218], [8.914, 7.588, 22.321], [8.914, 6.115, 20.93], [7.867, 6.253, 16.739], [8.894, 5.532, 18.248], [8.888, 1.808, 18.512], [9.184, 0.524, 16.691], [9.64, 2.535, 14.53], [10.385, 9.015, 16.507], [4.962, 7.556, 17.751], [3.313, 2.236, 18.545], [7.363, 6.673, 13.549], [2.117, 8.11, 17.542], [3.833, 2.389, 15.709], [7.491, 10.497, 15.536]]}, "structure_after_r2SCAN": {"cell_angstrom": [10.5, 10.5, 28.0], "elements": "O O O O O O Si O Si Si Si O O O O O Si Si Si O O O O O O Si Si Si O O O Si O O O O Si O O O O Si O O O O Si Si O O Si Si O O Si O O O O O Si Si Si Si O O O Si O O O Si O O Hf O O Hf Hf Hf O O O Hf O O O O Hf O O O Hf O O Hf O O O O Hf O Hf O O Hf O O O O O O Hf Hf Hf O Hf Hf O O O Hf Hf O Hf O O O Hf O Hf O O O O O O O O Hf Hf O O Hf Ho O Ho Ho O O O O O Ho", "tags": "0100011001001011101011011001110111101000011011110111000011000001101010102222111211211221221221212221112212222111221111111222111212112121212222111111111111", "positions_angstrom": [[2.609, 7.785, 8.291], [9.434, -0.038, 13.455], [5.663, 5.964, 8.508], [4.306, 8.141, 6.342], [8.296, 1.01, 6.179], [5.599, 0.343, 10.653], [6.654, 6.258, 12.171], [8.242, 5.737, 7.502], [5.286, 4.387, 8.441], [10.019, 9.552, 12.335], [10.488, 8.053, 6.456], [6.395, 3.799, 7.432], [1.13, 3.731, 12.948], [2.153, 3.563, 5.722], [5.201, 3.688, 9.883], [1.48, 9.786, 9.173], [3.952, 6.468, 13.542], [8.825, 5.439, 6.016], [1.295, 8.188, 9.08], [3.838, 4.085, 7.779], [3.958, 1.606, 9.136], [5.105, 6.047, 12.506], [0.274, 1.742, 6.012], [9.087, 3.608, 12.567], [8.372, 1.825, 10.283], [6.728, 1.001, 6.509], [0.624, 3.317, 6.256], [3.093, 0.485, 14.847], [8.054, 7.075, 9.566], [10.323, 0.062, 10.902], [6.477, 1.127, 8.137], [5.249, 0.565, 9.1], [2.656, 6.838, 12.575], [8.072, 9.712, 9.764], [2.503, 3.924, 9.775], [6.797, 8.0, 7.526], [1.021, 3.428, 9.367], [1.538, 8.068, 5.938], [9.853, 0.628, 8.207], [2.889, 5.972, 6.267], [6.051, 10.086, 6.085], [1.182, 7.188, 12.085], [1.106, 1.841, 9.67], [4.785, 4.361, 5.362], [2.576, 0.248, 11.354], [10.534, 5.981, 12.309], [10.468, 4.332, 12.031], [1.432, 0.407, 10.304], [9.567, 6.902, 5.718], [0.011, 4.128, 10.412], [9.052, 0.511, 9.666], [7.909, 8.3, 10.599], [9.976, 4.324, 5.687], [4.895, 9.647, 8.407], [7.15, 6.618, 8.32], [6.222, 2.207, 5.525], [3.942, -0.262, 13.663], [1.168, 7.425, 10.476], [7.487, 4.775, 5.253], [0.604, 3.731, 7.811], [3.409, 4.463, 6.245], [5.507, 8.925, 7.088], [6.265, 3.812, 5.811], [3.744, 2.944, 10.12], [1.642, 1.033, 14.511], [0.049, 7.833, 8.108], [6.639, 7.78, 11.461], [2.859, 7.511, 6.707], [9.077, 8.42, 11.691], [9.984, 9.557, 6.107], [7.08, 4.958, 11.255], [9.77, 0.587, 6.6], [9.701, 2.539, 20.093], [2.708, 7.79, 20.1], [7.951, 9.204, 20.579], [4.451, 0.144, 22.108], [0.818, 6.552, 14.776], [4.399, 0.866, 12.132], [1.759, 6.523, 18.478], [6.203, 1.291, 21.681], [0.801, 8.647, 12.744], [7.962, 4.211, 18.465], [4.456, 7.835, 22.059], [2.68, -0.206, 18.007], [6.458, 1.941, 17.088], [2.704, 5.068, 20.291], [7.954, 5.395, 22.103], [6.09, 2.184, 12.841], [7.952, 3.954, 20.577], [2.703, 2.54, 20.096], [1.117, 8.985, 18.418], [6.206, 2.537, 20.094], [4.452, 9.203, 20.582], [4.447, 9.24, 18.414], [9.702, 7.788, 20.097], [6.282, 4.757, 17.378], [0.954, 5.395, 22.105], [6.201, -0.183, 20.293], [7.953, 0.145, 22.103], [6.046, 9.638, 16.323], [1.664, 4.708, 14.646], [3.536, 5.166, 14.36], [9.702, 1.292, 21.678], [4.454, 2.586, 22.053], [4.421, 7.619, 14.563], [2.705, 6.539, 21.683], [2.703, -0.182, 20.292], [0.952, 0.146, 22.106], [4.455, 5.393, 22.104], [2.139, 3.585, 16.168], [1.171, 4.388, 18.48], [10.64, 6.529, 17.428], [0.953, 9.205, 20.581], [4.453, 3.954, 20.577], [9.129, 6.113, 14.725], [3.677, 2.62, 11.667], [2.816, 2.929, 17.863], [4.67, 8.07, 16.468], [7.88, -0.341, 18.43], [1.456, 1.334, 18.039], [4.454, 4.092, 18.346], [6.204, 6.54, 21.679], [2.703, 1.291, 21.681], [0.952, 7.836, 22.056], [6.098, 2.278, 15.137], [6.015, 4.142, 15.544], [7.919, 1.484, 14.861], [9.703, -0.185, 20.291], [6.012, 0.31, 18.022], [6.201, 7.789, 20.094], [7.437, 3.055, 11.634], [9.158, 7.998, 15.245], [6.204, 5.066, 20.288], [10.128, 4.281, 15.271], [7.95, 7.837, 22.053], [2.863, -0.703, 16.048], [7.953, 2.588, 22.055], [9.671, 2.577, 17.014], [0.95, 2.587, 22.052], [0.953, 3.955, 20.578], [9.704, 6.54, 21.682], [9.704, 5.067, 20.291], [8.168, 5.541, 16.361], [9.648, 4.514, 17.356], [9.744, 0.848, 18.201], [9.98, -0.112, 16.27], [10.129, 1.88, 14.951], [11.146, 8.335, 16.089], [5.672, 6.602, 17.168], [4.066, 1.266, 18.093], [7.659, 6.267, 13.424], [2.821, 7.198, 17.065], [4.19, 1.621, 15.276], [8.11, 9.865, 15.37]]}, "notes_on_the_results": {"known_limit": "Where our DFT code holds a lanthanide's 4f shell in the core, it uses pslibrary's PAW files with an added f projector. That projector was set by agreement with VASP, so a repeat in VASP isn't wholly independent. "}, "run_times": ["melt and quench of 2 cells with the learned potential PET-MAD, 64 runs (154 atoms): 1,901 to 5,498 s each on 4 vCPUs (AMD EPYC, Intel Xeon).", "r²SCAN relaxation in our DFT code, 128 runs (154 atoms): 103 to 530 s each on 16 vCPUs (AMD EPYC, Intel Xeon).", "HSE06 single point in our DFT code, 4 runs (154 atoms): 610 to 1,066 s each on 16 vCPUs (AMD EPYC, Intel Xeon)."]}